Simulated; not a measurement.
{"material": "amorphous Zr₅₅Ti₂₅Hf₂₀ oxide", "nominal_atomic_percent": {"Hf": 6.67, "O": 66.67, "Ti": 8.33, "Zr": 18.33}, "how_its_cells_were_made": "The learned potential PET-MAD-S 1.6 cooled 6 melts of about 100 atoms (starting temperature 3600 to 4100 K) at 80 to 90 K/ps, with its pressure corrected to DFT's, to 45% of their starting temperature, and then to 300 K in a few ps. VASP, in r²SCAN+rVV10 without spin, then relaxed each glass's atoms and volume at 0 K. Springs kept the hot anions from pairing. So fast a quench leaves more disorder than a real glass has, and the composition may really crystallise or unmix.", "cell": "Number 2 of 6. One cell's values scatter about the glass's.", "atoms_in_the_cell": {"Hf": 6, "O": 66, "Ti": 9, "Zr": 18}, "structure": {"method": "A learned potential's quench, last relaxed in r²SCAN+rVV10 by our DFT code.", "cubic_cell_side_angstrom": 10.617, "positions_angstrom": {"Hf": [[10.08, 8.42, 7.81], [8.86, 5.07, 8.52], [10.17, 2.79, 0.1], [1.21, 5.65, 5.26], [9.37, 6.47, 1.2], [7.14, 4.29, 1.17]], "O": [[0.72, 6.59, 0.99], [6.23, 9.9, 5.46], [1.88, 3.58, 5.14], [7.65, 7.89, 3.95], [2.04, 5.67, 9.63], [1.94, 3.14, 10.3], [3.75, 3.77, 8.59], [3.64, 8.66, 7.08], [3.42, 10.43, 5.41], [5.67, 9.06, 8.6], [1.4, 9.32, 1.53], [8.77, 0.09, 4.42], [6.87, 5.05, 4.98], [5.62, 3.8, 6.96], [4.36, 9.62, 3.0], [5.15, 7.42, 4.51], [0.2, 9.25, 9.55], [8.62, 8.13, 0.53], [7.26, 10.57, 0.06], [9.23, 1.63, 6.59], [10.51, 3.64, 8.82], [1.79, 0.53, 9.05], [5.52, 8.45, 0.71], [1.57, 5.49, 3.23], [10.04, 7.27, 3.0], [1.36, 7.69, 7.32], [7.88, 3.23, 8.3], [0.56, 10.16, 6.82], [7.05, 6.07, 8.59], [2.19, 5.21, 7.06], [9.42, 1.19, 9.32], [10.23, 4.51, 4.42], [1.81, 2.55, 7.48], [6.82, 0.85, 7.55], [8.26, 2.38, 0.78], [10.06, 1.87, 3.04], [9.41, 10.05, 2.2], [3.35, 0.18, 0.34], [7.28, 1.88, 4.91], [4.61, 6.17, 9.79], [0.3, 0.9, 0.72], [4.72, 6.19, 7.22], [8.36, 5.27, 2.54], [9.89, 6.68, 8.69], [4.6, 1.47, 2.35], [5.29, 1.4, 10.16], [2.88, 8.37, 9.75], [1.91, 1.18, 3.31], [6.72, 10.41, 2.71], [4.1, 1.34, 7.6], [8.94, 4.74, 10.61], [3.25, 6.74, 1.65], [8.79, 9.2, 6.32], [2.85, 3.54, 2.3], [0.83, 9.38, 3.98], [8.42, 9.06, 8.85], [8.82, 4.83, 6.5], [0.33, 3.96, 1.52], [4.26, 2.12, 4.78], [2.21, 7.35, 4.72], [10.11, 7.06, 5.53], [5.21, 4.93, 1.82], [6.18, 3.77, 10.0], [4.15, 4.7, 4.8], [6.87, 6.32, 0.61], [6.69, 2.99, 2.69]], "Ti": [[8.03, 0.3, 6.11], [4.98, 6.64, 0.92], [1.74, 4.2, 8.63], [6.06, 8.95, 3.92], [5.49, 4.82, 8.65], [1.93, 9.71, 10.34], [3.64, 0.6, 3.73], [0.47, 0.21, 2.45], [5.28, 5.91, 5.48]], "Zr": [[3.09, 7.05, 8.26], [6.94, 7.98, 9.68], [2.08, 5.02, 1.05], [8.73, 5.81, 4.48], [4.99, 10.2, 7.11], [9.27, 10.02, 0.04], [0.26, 1.28, 7.78], [5.31, 10.5, 1.08], [3.35, 1.75, 9.49], [4.69, 3.4, 3.14], [1.0, 3.24, 3.38], [7.14, 1.69, 9.45], [9.44, 8.82, 4.3], [8.0, 1.37, 2.99], [1.56, 7.58, 2.7], [7.49, 3.28, 6.31], [3.54, 3.17, 6.41], [2.03, 9.06, 5.86]]}}, "density": {"method": "The volume that VASP's r²SCAN+rVV10 gave after the learned potential's quench.", "known_error": "It was 4% from the measured density (root mean square) in 45 oxide glasses and dense films.", "g_per_cm3": 5.83}, "thermal_conductivity": {"method": "Calculated by the harmonic theory of Allen and Feldman, in r²SCAN+rVV10 without spin, by our plane-wave PAW DFT code. That relaxed the cell's atoms again at its volume, to 0.003 eV/Å, and found its force constants by perturbation theory, at 500 eV and Γ. They were interpolated to 4×4×4 wavevectors, with the long-ranged forces of the Born charges. A mode's diffusivity sums its couplings to the others by the heat flux, and we gave that sum's delta function a Gaussian's standard deviation of 1.2 meV, which is four spacings of the lower half of the modes. The modes have Bose–Einstein statistics, and the structure is frozen at every temperature. Anharmonicity, the long free paths of sound waves, any electrons' heat and a film's interfaces are left out.", "known_error": "It usually reads low, and it failed its check on films. For about 55 bulk oxide glasses at room temperature, it gave a median 0.8 of the measured value, and 0.65 to 1.1 for eight in ten. About a quarter of those were measured as diffusivities, which we multiplied by our own heat capacities. For 19 oxide and nitride films the median was 0.8 too, but that range was 0.5 to 1.6, and it predicted the changes between one laboratory's films no better than assuming none. In–Zn and In–Ga–Zn oxides read 0.45 to 0.75, and no oxide of Hf or Zr could be checked. Other temperatures are nearly unchecked, and the cold values can be much lower still, as Si₃N₄'s was at 100 K.", "at_300_k_w_per_m_k": 1.05, "along_x_y_and_z_at_300_k_w_per_m_k": [1.03, 1.06, 1.05], "by_temperature_w_per_m_k": {"100 K": 0.475, "150 K": 0.693, "200 K": 0.852, "250 K": 0.965, "300 K": 1.05, "400 K": 1.15, "500 K": 1.2, "600 K": 1.23}}, "dielectric_response": {"method": "Perturbation theory in r²SCAN+rVV10 by our DFT code, on a shifted 2×2×2 mesh, with the ions' part from the harmonic modes at Γ. One soft mode can dominate that part in a cell.", "known_error": "These weren't themselves checked against measurements. In 356 oxide cells both constants were a median 2% above those of a method in VASP, whose static constant erred by about 25% against measured oxides. That one was 1.6 to 1.8 times too high for five of nine films with much La or Zr, and only 0.4 to 0.6 of the four highest measured constants, those of Nb₂O₅, SrTa₂O₆, LaLuO₃ and a bismuth borate.", "electronic_dielectric_constant": 4.93, "static_dielectric_constant": 24.6, "mean_born_charges_e": {"Hf": 5.18, "O": -2.62, "Ti": 5.09, "Zr": 5.35}}, "run_times": ["r²SCAN+rVV10 relaxation, perturbation theory with a field and Allen–Feldman sums in our DFT code (99 atoms): 563 s on 16 vCPUs (AMD EPYC)."]}